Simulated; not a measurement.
{"formula": "RbLa2CuS4", "space_group": "Cmcm", "property": "electric field gradients and quadrupole couplings", "method": {"name": "r²SCAN+rVV10", "program": "dft", "known_error": "In our tests on 74 crystals, 83 quadrupole couplings of various elements lay typically 10% from the measured ones, and within 25% four times in five, though small ones can be far off."}, "notes": ["The gradients are for atoms at rest. Vzz is the tensor's principal value of largest size. A coupling is the size of eQVzz/h, for the isotope's tabulated quadrupole moment Q (Stone, IAEA, INDC(NDS)-0833, 2021). A site's number counts its element's sites in the structure's order.", "The remaining notes are on the crystal's structure and ground state.", "r²SCAN+rVV10 puts Cu's and Ag's filled d levels too high, so such a compound's gap is typically 0.6 to 1.1 eV too narrow, and can close."], "structure": {"cell": {"a": 4.146, "b": 14.274, "c": 14.105}, "sites": [["Rb", "4c", 0, 0.1042, 0.25], ["La", "8f", 0, 0.3654, 0.0604], ["Cu", "4c", 0, 0.8337, 0.25], ["S", "4a", 0, 0, 0], ["S", "4c", 0, 0.4225, 0.25], ["S", "8f", 0, 0.2607, 0.6154]], "relaxed_in": "r²SCAN+rVV10", "starting_structure": "a calculated one, made by putting other elements into a structure from the Materials Project or the Crystallography Open Database and relaxing it with the learned potential PET-OMat"}, "values": {"sites": {"Rb": {"Vzz_1e21_V_per_m2": -1.78, "asymmetry": 0.19, "isotope": "87Rb", "quadrupole_coupling_size_MHz": 5.75, "highest_NQR_line_MHz": 2.89}, "La": {"Vzz_1e21_V_per_m2": 1.7, "asymmetry": 0.13, "isotope": "139La", "quadrupole_coupling_size_MHz": 8.46, "highest_NQR_line_MHz": 1.81}, "Cu": {"Vzz_1e21_V_per_m2": -1.58, "asymmetry": 0.31, "Vzz_axis": "along a", "isotope": "63Cu", "quadrupole_coupling_size_MHz": 8.41, "highest_NQR_line_MHz": 4.27}, "S1": {"Vzz_1e21_V_per_m2": -0.61, "asymmetry": 0.59, "isotope": "33S", "quadrupole_coupling_size_MHz": 1.02, "highest_NQR_line_MHz": 0.539}, "S2": {"Vzz_1e21_V_per_m2": 6.61, "asymmetry": 0.65, "isotope": "33S", "quadrupole_coupling_size_MHz": 11.1, "highest_NQR_line_MHz": 5.92}, "S3": {"Vzz_1e21_V_per_m2": 3.68, "asymmetry": 0.38, "isotope": "33S", "quadrupole_coupling_size_MHz": 6.18, "highest_NQR_line_MHz": 3.17}}}, "ground_state": {"method": "r²SCAN+rVV10", "program": "dft", "energy_above_hull_meV_per_atom": 0, "magnetic_order": "none"}, "notes_on_the_results": {"notes": ["By Löwdin's projections, Cu's d orbitals hold 9.77 electrons, and dxy + dx²−y² − (dxz + dyz)/2 − dz² is −0.03, with z along the axis of Vzz. These counts move charge from anions to cations, so they compare only between sites with like neighbours, and to about 0.03 electron. A positive imbalance makes Vzz more positive, but uneven p orbitals, which aren't counted, often outweigh it."]}, "run_times": {"this_property": ["r²SCAN+rVV10 single point with electric field gradients (16 atoms, 96 k-points): 19 s on 16 vCPUs (Intel Xeon).", "r²SCAN+rVV10 single point (16 atoms, 96 k-points): 12 s on 16 vCPUs (Intel Xeon).", "Together these used 8.3 vCPU-minutes."]}}